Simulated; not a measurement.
{"formula": "KHg(HF2)F4", "space_group": "P-1", "property": "orbital make-up of the electronic states", "method": {"name": "r²SCAN, with Löwdin's projections of the states", "program": "our DFT code", "known_error": "In our tests on 61 crystals, our DFT code and VASP agreed within 0.05 eV on a centre and 1 point on a share nine times in ten, but another choice of orbitals often changes a share by 10 to 60% of itself, and typically moves a centre by 0.1 eV, or by 0.3 for an early metal's d and 0.7 for a metal's p."}, "notes": ["Our DFT code projects the states on free atoms' orbitals, made orthogonal by Löwdin's method, and our own script averages over energy, so counts and shares are approximate.", "A shell's centre is the mean energy of the middle 80% of its filled states, over all its element's atoms, and its marks are the means around their 10% and 90% points. Its count includes its share of the bonds, so a formally empty shell has one too.", "What a shell has below the lowest energy that is counted, as in the 2s bands of N, O and F, is left out, so its count can be short.", "Energies are from the valence-band top, and states are counted down to −12 eV, or −17 for K 3p and Hg 5d. A shell may have gaps between its marks, so its centre is a mean and needn't be a level. Weight in a distant band can pull a mark far out, and the centre too.", "The shares of the highest filled and the lowest empty state are means over any states that are degenerate with them. Those within 0.3 eV can differ, since a flatter band nearby can outweigh that state.", "The rest of the states lies in shells that aren't named, such as most elements' outer s, or in no orbital, as between the atoms. Most metals' empty p shells aren't projected on, so their neighbours' counts and shares take in part of that weight.", "These states are calculated without spin–orbit coupling, which would split Hg 5d.", "The remaining notes are on the crystal's structure and ground state.", "The gap of a halide in r²SCAN is typically 25 to 35% too narrow, by our tests."], "structure": {"cell": {"a": 4.546, "b": 5.134, "c": 5.76, "alpha": 93.29, "beta": 104.58, "gamma": 95.12}, "sites": [["K", "1a", 0, 0, 0], ["Hg", "1h", 0.5, 0.5, 0.5], ["H", "1e", 0.5, 0.5, 0], ["F", "2i", 0.1315, 0.5981, 0.2929], ["F", "2i", 0.2819, 0.164, 0.5087], ["F", "2i", 0.4686, 0.6884, 0.9057]], "relaxed_in": "r²SCAN", "starting_structure": "a calculated one from the Alexandria database"}, "values": {"filled_shells": {"K 3p": {"electrons_per_atom": 6.0, "centre_eV": -9.28, "lower_mark_eV": -9.3, "upper_mark_eV": -9.2}, "Hg 5d": {"electrons_per_atom": 9.1, "centre_eV": -6.18, "lower_mark_eV": -7.5, "upper_mark_eV": -2.4}, "H 1s": {"electrons_per_atom": 0.3, "centre_eV": -4.77, "lower_mark_eV": -5.1, "upper_mark_eV": -4.6}, "F 2p": {"electrons_per_atom": 5.6, "centre_eV": -1.88, "lower_mark_eV": -4.9, "upper_mark_eV": -0.5}}, "shares_within_0.3_eV_of_the_valence_band_top_percent": {"F 2p": 90, "Hg 5d": 9, "the rest": 1}, "shares_within_0.3_eV_of_the_conduction_band_bottom_percent": {"F 2p": 66, "Hg 5d": 32, "the rest": 2}, "shares_of_the_highest_filled_state_percent": {"F 2p": 90, "Hg 5d": 9, "the rest": 1}, "shares_of_the_lowest_empty_state_percent": {"F 2p": 65, "Hg 5d": 33, "the rest": 3}}, "ground_state": {"method": "r²SCAN", "program": "our DFT code", "energy_above_hull_meV_per_atom": 0, "magnetic_order": "none"}, "notes_on_the_results": {"notes": ["The highest energy at which K 3p holds most of the states is −9.18 eV, and the next band begins 1.40 eV above that.", "The remaining notes are on the crystal's structure and ground state.", "The crystal's relaxation began in space group P1 with 9 atoms in the primitive cell, and ended within 0.03 Å of the higher symmetry of space group P-1."]}, "run_times": {"this_property": ["Our DFT code, r²SCAN single point with density of states (9 atoms, 150 k-points, 1,430-point k-mesh for the density of states): 43 s on 16 vCPUs (Intel Xeon)."]}}